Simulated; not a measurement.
{"formula": "EuZrF7", "space_group": "P2_1", "property": "relaxed structure and formation energy", "method": {"name": "r²SCAN", "program": "dft", "known_error": "On oxides and halides in our tests, it missed measured formation enthalpies by 0.07 eV per atom and volumes by 1% on average. Its competing phases and elements may have used any of our builds. Put on one zero, their energies agreed within 0.13 meV per atom in nine of ten, but about one magnetic run in fifty ended in another state."}, "notes": ["The hull is built from a list of measured and predicted phases of these elements, in the same method. Most of those were relaxed by a learned potential and then loosely by DFT, which in a few left the potential's cell as it was.", "In our tests the cohesive energies of 22 transition metals missed by 0.4 eV per atom on average, and a compound carries its elements' errors in proportion.", "A label such as F1 counts that element's sites, in the structure's order.", "The relaxed crystal is itself among the listed phases, one from the Materials Project.", "r²SCAN puts Eu's filled 4f levels too high, which narrows the gap of a compound of divalent Eu or closes it, and its volume can be 5% too small. It also binds trivalent Eu too weakly, by about 0.6 eV for each Eu atom beyond its usual error, in our test against measurement.", "Beside the open 4f shell of trivalent Ce, Eu or Yb, the gap in r²SCAN usually opens at the 4f levels, and was 4 to 8 times too narrow in our tests on five oxides.", "r²SCAN can choose the wrong magnetic order, or give one to a crystal that really has none."], "caution": "Some of these results are doubtful; see the notes after them.", "values": {"formation_energy_eV_per_atom": -4.0, "energy_above_hull_meV_per_atom": 23, "cohesive_energy_eV_per_atom": 5.56, "band_gap_eV": 0.9, "gap_is_direct": true, "least_direct_gap_eV": 0.9, "density_g_per_cm3": 4.31, "volume_Å3_per_atom": 16.11, "magnetic_order": "ferromagnetic", "kind_of_order_is_decided_in_this_method": false, "net_moment_μB_per_formula_unit": 6.0, "dimensions_of_bonding": 3, "is_polar": true, "nearest_neighbours_Å": {"Zr–F": 2.01, "Eu–F": 2.22}, "neighbours": {"Eu": "8 F at 2.22 to 2.42 Å [EuF₈ triangular dodecahedron]", "Zr": "6 F (3 at 2.01, 2 at 2.02 and 1 at 2.03 Å) [ZrF₆ octahedron, angles 86 to 96°]", "F1": "2 Eu at 2.22 and 2.25 Å (155° apart)", "F2, F3, F4, F5, F6 and F7": "1 Zr at 2.01 to 2.03 Å and 1 Eu at 2.30 to 2.42 Å"}, "lowest_mixture_of_other_formulas": [{"formula": "ZrF4", "space_group": "P2_1/c", "share_of_atoms": 0.556, "formation_energy_eV_per_atom": -4.045, "structure_is_from": "the Materials Project"}, {"formula": "EuF3", "space_group": "P6_3cm", "share_of_atoms": 0.444, "formation_energy_eV_per_atom": -3.995, "structure_is_by_analogy": true}], "energy_above_that_mixture_meV_per_atom": 23}, "structure": {"cell": {"a": 6.172, "b": 5.791, "c": 8.317, "beta": 102.74}, "sites": [["Eu", "2a", 0.1531, 0, 0.1876], ["Zr", "2a", 0.3149, 0.9902, 0.7257], ["F", "2a", 0.0477, 0.3112, 0.0268], ["F", "2a", 0.0695, 0.2235, 0.7137], ["F", "2a", 0.1043, 0.7191, 0.7078], ["F", "2a", 0.2638, 0.0006, 0.4788], ["F", "2a", 0.3598, 0.9866, 0.9724], ["F", "2a", 0.4461, 0.2511, 0.2659], ["F", "2a", 0.4384, 0.7259, 0.2564]], "relaxed_in": "r²SCAN", "before_relaxation": {"source": "a calculated one from the Materials Project", "space_group": "P2_1", "cell": {"a": 6.142, "b": 5.756, "c": 8.311, "beta": 102.09}, "sites": [["Eu", "2a", 0.1565, 0, 0.1871], ["Zr", "2a", 0.311, 0.9903, 0.7248], ["F", "2a", 0.0441, 0.3148, 0.0286], ["F", "2a", 0.0482, 0.2036, 0.7158], ["F", "2a", 0.121, 0.7008, 0.7131], ["F", "2a", 0.2558, 0.0029, 0.4783], ["F", "2a", 0.364, 0.9926, 0.9726], ["F", "2a", 0.433, 0.2703, 0.2696], ["F", "2a", 0.4595, 0.7465, 0.2616]]}}, "notes_on_the_results": {"notes": ["DFT reaches this structure both by itself and after a learned potential has taken the relaxation's first steps. No distortion of lower symmetry was looked for, except any that an order of spins or orbitals brings, so the crystal may be unstable against one.", "Through its 8 F, Eu shares corners with 2 Eu and 6 Zr. Through its 6 F, Zr shares corners with 6 Eu.", "The formation energy is relative to distorted bcc Eu (antiferromagnetic in r²SCAN), ω-Zr (lower in r²SCAN than its usual form) and F₂ molecules.", "Another structure of this formula, one built by analogy in space group P2_1/c, lies 6 meV per atom below the crystal. That structure has a formation energy of −4.006 eV per atom and 15.7 Å³ per atom, and is listed with 36 atoms in its primitive cell. On its own mesh of k-points, that structure's gap is 0.9 eV in r²SCAN (a full calculation may find another magnetic order, and a gap that differs by about 1 eV).", "The EuF₃ in the mixture lies 3 meV per atom below a measured form, which is in space group Pnma (COD 1532444).", "Its Eu has a moment of about 6 μB, which marks it as trivalent, or nearly so. The real trivalent ion has no moment in its ground state, since its orbital moment, which is left out here, cancels its spin. r²SCAN also puts its one empty majority-spin 4f level at or just above the Fermi level, which closes any real gap or makes it far too narrow.", "The magnetic order is undecided, since the lowest states are too close to rank with confidence.", "The band gap is direct, at Γ. Both edges of the gap belong to the majority spin. The valence bands are as high at the zone-boundary point k = (0.5, 0, 0), to within 0.01 eV. Here k is in the reciprocal axes of the conventional cell."]}, "run_times": {"relaxation_and_ground_state": ["The learned potential PET-OMat, first guess at the structure, which DFT may not use (18 atoms): 10 s on 4 vCPUs (AMD EPYC).", "r²SCAN single point, 5 runs (18 atoms, spin-polarised): from 35 s (36 k-points) to 57 s (48 k-points, light settings) on 4 vCPUs, summing to 3.8 min.", "r²SCAN single point, 14 runs (spin-polarised): from 14 s (18 atoms, 48 k-points, light settings) to 2.0 min (36 atoms, 72 k-points) on 16 vCPUs, summing to 11 min.", "r²SCAN relaxation, 2 runs (18 atoms, spin-polarised): 31 s (36 k-points, 6 steps) and 50 s (60 k-points, 7 steps) on 16 vCPUs (Intel Xeon).", "r²SCAN single point with band energies, 2 runs (18 atoms, 144 k-points, spin-polarised): 52 s (bands at 15 k-points) and 1.9 min (bands at 162 k-points) on 16 vCPUs (Intel Xeon).", "Together these used 4.3 vCPU-hours."]}}